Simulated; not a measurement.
{"formula": "Co2IrSi", "space_group": "F-43m", "property": "optical response and colour of a metal", "method": {"name": "r²SCAN", "program": "dft", "known_error": "In our tests on 21 metals, its reflectance near 633 nm missed the measured one by 4 percentage points in the median, but by 19 to 28 in copper, TiN and AuAl₂, and in an earlier test by 38 in VN."}, "notes": ["The spectrum is that of independent particles, without local fields or spin–orbit coupling. The free electrons' damping isn't calculated, but taken as 0.1 eV. The transitions between bands are smeared by 0.1 eV, and their lifetimes, which would smooth peaks and dips, are left out.", "A reflectance is a flat surface's at normal incidence, and the colour is that of its mirror reflection in daylight. They and ε are means over polarisations. The film is free-standing and has that mean ε, and the sunlight is AM1.5G. The sphere is far smaller than the wavelength, and a value for a range is a mean over photon energy. The dip is the lowest clear local minimum from 390 to 750 nm, and its place is only rough.", "These are the figures of the magnetic order that is given, and can change much with that order. The plasma energy and colour can be far off if the moments are false.", "The lowest plasmon is taken as the first energy at which ε₁ rises through zero with an ε₂ under 2, or under 5 if that zero is sharp. The strongest peak of energy loss can lie far higher. Over 8 eV ε₁ often grazes zero, so the plasmon can be many eV wide, and another zero could have counted. Its energy hasn't been tested against measurement.", "The remaining notes are on the crystal's structure and ground state.", "r²SCAN puts the magnetic metals Cr, Fe and Co too low in energy beside many of their compounds, so one that has been made can seem unstable, most of all where that element is among its competing phases.", "r²SCAN can give a metal moments that are too large, or that the real one lacks, and can choose the wrong order."], "caution": "The crystal's structure or ground state is in some doubt; see the notes after the results.", "structure": {"cell": {"a": 5.752}, "sites": [["Co", "4a", 0, 0, 0], ["Co", "4c", 0.25, 0.25, 0.25], ["Ir", "4b", 0.5, 0.5, 0.5], ["Si", "4d", 0.75, 0.75, 0.75]], "relaxed_in": "r²SCAN", "starting_structure": "a calculated one from the Alexandria database"}, "values": {"unscreened_plasma_energy_of_free_electrons_eV": 5.23, "lowest_plasmon_eV": 20.99, "interband_onset_eV": null, "reflectance_percent": {"450 nm": 56, "550 nm": 51, "633 nm": 45, "650 nm": 44}, "permittivity_at_633_nm": {"ε1": 14, "ε2": 16}, "dip_in_reflectance": {"wavelength_nm": 400, "reflectance_percent": 42}, "interband_ε2": {"0.5 eV": 22, "0.75 eV": 13, "1 eV": 9.9, "1.25 eV": 14, "1.5 eV": 12, "2 eV": 17, "3 eV": 12, "5 eV": 9.6}, "colour_CIELAB": {"L*": 77, "a*": -5, "b*": -4, "C*": 6}, "sunlight_absorbed_by_an_opaque_piece_percent": 48, "daylight_through_a_10_nm_film_percent": 19, "absorption_of_a_small_sphere_in_water_um2_per_um3": {"400 to 700 nm": 12, "700 to 1350 nm": 7.7}, "mean_interband_ε2_from_800_to_2500_nm": 13}, "ground_state": {"method": "r²SCAN", "program": "dft", "energy_above_hull_meV_per_atom": 76, "magnetic_order": "ferromagnetic"}, "notes_on_the_results": {"notes": ["The mean ε₁ first rises through zero at 1.13 eV, but with an ε₂ of 13 that is too damped to count as a plasmon. The lowest zero that is sharp, or has little loss, is the plasmon at 20.99 eV.", "Up to 8 eV, the mean ε₂ of the transitions between bands has local peaks of 28 at 2.4 eV and 16 at 3.6 eV. It is already over 1 at 0.3 eV, the lowest energy that is looked at, so no onset is given. A clear window, in which it stays under 1 just above the plasmon, is looked for only where the plasmon lies under 5 eV.", "Between 0.5 and 5 eV, a small sphere of it in water absorbs with its most prominent peak at 2.96 eV, where its cross-section for each volume is 23 μm² per μm³ and ε is 0.58 + 12i. By 5 eV that cross-section has risen further, to 47. The sphere's plasmon needs ε₁ near −3.5 and a small ε₂.", "The remaining notes are on the crystal's structure and ground state.", "The crystal's relaxation moved far from the starting structure.", "The crystal's relaxation began in space group I-4m2 with 4 atoms in the primitive cell, and ended within 0.03 Å of the higher symmetry of space group F-43m."]}, "run_times": {"this_property": ["r²SCAN single point with independent-particle optics (4 atoms, 4,500 k-points, 2,250-point k-mesh for the optics, 63 bands, k·p interpolation between the k-points, spin-polarised): 4.3 min on 4 vCPUs (Intel Xeon)."]}}